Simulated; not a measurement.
{"formula": "CdV2O6", "space_group": "C2/m", "property": "Raman spectrum", "method": {"name": "harmonic modes at Γ, from force constants, Born charges and Raman tensors by perturbation theory in r²SCAN, with Placzek's formula for a powder's areas at 532 nm and 300 K, off resonance", "program": "The DFT code, with our own scripts for the modes, their symmetries and their areas", "known_error": "In our tests on 40 insulators, half of 110 measured Raman lines were met within 1.4%, and nine in ten within 7%; the line of largest area was the one that is measured strongest in 8 of 10 crystals (whose spectra we took from memory), and no efficiency was set against a measured one."}, "notes": ["Strongest means of largest area. Widths aren't calculated, and a narrow line may stand taller.", "Only a few kinds of bond are examined in naming a mode's motion, so it may also stretch others.", "The remaining notes are on the crystal's structure and ground state.", "In our tests on thirteen oxides of pentavalent V, the gap in r²SCAN was from 13% narrower than the measured one to 30% wider, and more often wider."], "caution": "Some of these results are doubtful; see the notes after them.", "values": {"lines_allowed_by_symmetry": 12, "strongest_line_cm-1": 984, "strongest_line_percent_of_area": 21, "strongest_line_efficiency_1e-9_per_cm_per_sr": 760, "total_efficiency_1e-9_per_cm_per_sr": 3500, "lines": [{"frequency_cm-1": 102, "symmetry": "Ag", "area_percent_of_strongest": 34, "kinetic_energy_and_motion": "O 66%, V 34%"}, {"frequency_cm-1": 165, "symmetry": "Ag", "area_percent_of_strongest": 9, "kinetic_energy_and_motion": "O 95%"}, {"frequency_cm-1": 173, "symmetry": "Bg", "area_percent_of_strongest": 72, "kinetic_energy_and_motion": "V 68%, O 32%"}, {"frequency_cm-1": 255, "symmetry": "Bg", "area_percent_of_strongest": 47, "kinetic_energy_and_motion": "O 72%, V 28%"}, {"frequency_cm-1": 256, "symmetry": "Ag", "area_percent_of_strongest": 8, "kinetic_energy_and_motion": "O 62%, V 38%"}, {"frequency_cm-1": 295, "symmetry": "Bg", "area_percent_of_strongest": 57, "kinetic_energy_and_motion": "O 98%"}, {"frequency_cm-1": 317, "symmetry": "Ag", "area_percent_of_strongest": 7, "kinetic_energy_and_motion": "O 74%, V 26%"}, {"frequency_cm-1": 431, "symmetry": "Ag", "area_percent_of_strongest": 22, "kinetic_energy_and_motion": "O 56%, V 44%"}, {"frequency_cm-1": 548, "symmetry": "Ag", "area_percent_of_strongest": 28, "kinetic_energy_and_motion": "O 100%"}, {"frequency_cm-1": 752, "symmetry": "Bg", "area_percent_of_strongest": 48, "kinetic_energy_and_motion": "O 98%; stretches V–O"}, {"frequency_cm-1": 843, "symmetry": "Ag", "area_percent_of_strongest": 35, "kinetic_energy_and_motion": "O 68%, V 32%; stretches V–O"}, {"frequency_cm-1": 984, "symmetry": "Ag", "area_percent_of_strongest": 100, "kinetic_energy_and_motion": "O 80%, V 20%; stretches V–O"}], "optical_modes_by_where_symmetry_allows_them": {"Raman": "8Ag + 4Bg", "infrared": "4Au + 8Bu"}, "mean_electronic_permittivity": 4.34}, "structure": {"cell": {"a": 9.895, "b": 3.593, "c": 7.074, "beta": 102.87}, "sites": [["Cd", "2a", 0, 0, 0], ["V", "4i", 0.2346, 0, 0.674], ["O", "4i", 0.0844, 0, 0.7325], ["O", "4i", 0.2477, 0, 0.3963], ["O", "4i", 0.3605, 0, 0.8777]], "relaxed_in": "r²SCAN", "starting_structure": "a calculated one from the Materials Project"}, "ground_state": {"method": "r²SCAN", "program": "dft", "energy_above_hull_meV_per_atom": 0, "magnetic_order": "none"}, "notes_on_the_results": {"notes": ["The line at 173 cm⁻¹ is 72% as strong as the strongest, so the calculation's error could make them change places.", "In the vibration at 984 cm⁻¹, with the largest move of an atom taken as 0.1 Å, the first-order changes of length include −0.01 to +0.13 Å for V–O (1.63 to 1.88 Å long, and changing most at 1.63) and −0.08 to −0.04 Å for Cd–O (2.23 to 2.31 Å long, and changing most at 2.23).", "For the three strongest lines, the sites with at least 15% of the kinetic energy are: O1 (58%), O3 (22%) and V (20%) in the Ag line at 984 cm⁻¹; V (68%) and O1 (29%) in the Bg line at 173 cm⁻¹; O3 (97%) in the Bg line at 295 cm⁻¹. An element's sites are numbered in the structure's order.", "With a least direct gap of only 2.93 eV in r²SCAN, the Raman strengths are rough, and in our test a gap of 1.2 eV gave ZnO the wrong strongest line. They grow fast as a gap narrows, so any error in the gap shows in them, and a laser of 2.33 eV that is near the real gap, or above it, gives other strengths, by resonance.", "A separate calculation of its harmonic spectrum, by frozen waves, found no imaginary mode at its own wavevectors."]}, "run_times": {"this_property": ["r²SCAN DFPT Γ-point phonons, permittivity and Born charges with their ground state (9 atoms, 120 k-points, further k-points of its own for the field's response): 27 s on 16 vCPUs (Intel Xeon).", "r²SCAN DFPT Raman tensors and χ⁽²⁾ with their ground state (9 atoms, 196 k-points, further k-points of its own for the field's response): 48 s on 16 vCPUs (Intel Xeon).", "Together these used 20 vCPU-minutes."]}}